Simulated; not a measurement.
{"formula": "MnInTeO6", "space_group": "Pc", "property": "refractive index and optical absorption", "method": {"name": "r²SCAN+U by independent particles, moved to HSE06's gap, without excitons, local fields, phonons or spin–orbit coupling", "program": "dft", "known_error": "We have no test on magnets, and in our tests on 54 other crystals with direct gaps over 1.2 eV, it missed the refractive index measured below the gap by 3% on average."}, "notes": ["The onsets share the error of HSE06's gap. In our tests on 44 magnetic insulators of 3d metals, HSE06 missed the measured gap, mostly an edge of absorption, by 0.7 eV on average, and was usually too wide.", "Coordinates of k are in the reciprocal axes of the conventional cell.", "The remaining notes are on the crystal's structure and ground state.", "In our tests on oxides, the gap in r²SCAN with a U missed measured ones by 0.5 eV on average, and was about as often too wide as too narrow.", "r²SCAN+U can choose the wrong magnetic order, or give one to a crystal that really has none.", "With a U, an order of the d orbitals can distort a crystal far more than it really does."], "caution": "Some of these results are doubtful; see the notes after them.", "structure": {"cell": {"a": 4.721, "b": 4.724, "c": 10.329, "beta": 115.04}, "sites": [["Mn", "2a", 0, 0.2396, 0], ["In", "2a", 0.3366, 0.2671, 0.3326], ["Te", "2a", 0.6701, 0.2392, 0.666], ["O", "2a", 0.016, 0.4121, 0.8322], ["O", "2a", 0.3342, 0.0458, 0.5136], ["O", "2a", 0.3824, 0.4753, 0.1626], ["O", "2a", 0.6484, 0.0468, 0.8238], ["O", "2a", 0.7286, 0.4389, 0.5169], ["O", "2a", 0.9615, 0.0546, 0.1574]], "relaxed_in": "r²SCAN+U (U = 1.7 eV on Mn)", "starting_structure": "a calculated one from the Alexandria database"}, "values": {"refractive_index_at_long_wavelengths": 2.11, "electronic_permittivity": 4.45, "refractive_index_at_589_nm": 2.24, "refractive_index_at_589_nm_by_polarisation": {"at 44° from a": 2.19, "along b": 2.23, "at 19° from c": 2.3}, "birefringence_at_long_wavelengths": 0.114, "birefringence_at_589_nm": 0.103, "abbe_number": null, "onset_of_direct_absorption_at_1_per_μm_eV": 2.73, "onset_above_band_gap_eV": 0.45, "onset_of_direct_absorption_at_10_per_μm_eV": 2.77, "direct_absorption_at_589_nm_per_μm": 0, "efficiency_of_an_ideal_solar_cell_0.5_μm_thick_by_direct_absorption_percent": 6.2}, "ground_state": {"method": "r²SCAN+U", "program": "dft", "energy_above_hull_meV_per_atom": 36, "magnetic_order": "antiferromagnetic", "kind_of_order_is_decided_in_this_method": false}, "notes_on_the_results": {"notes": ["Every transition is moved up by 1.41 eV, which makes the least direct gap 2.73 eV, as in HSE06. The band gap in HSE06 is 2.28 eV, and without phonons nothing is absorbed between the two.", "The transition across r²SCAN+U's least direct gap, at a point near k = (0.16, 0.47, −0.42), is weak: its Kane energy 2|p|²/m is 0.19 eV, as a mean over polarisations. No transition at that point up to 3.0 eV higher has a mean Kane energy of 1 eV. But absorption is strong just above that gap, so the transition across the least direct gap doesn't describe the edge.", "The polarisations' onsets lie close together: their spread, from where one reaches 1 per μm to where all do, is 0.01 eV.", "Up to 10 eV, the mean ε₂, smoothed, has peaks of 4.0 at 2.9 eV, 2.5 at 4.7 eV and 3.4 at 6.8 eV.", "The mean index rises by 0.2315 from 656 to 486 nm, for an Abbe number of 5.4, which doesn't count, since the crystal absorbs at or near those wavelengths.", "Sunlight (AM1.5G) offers 9.3 mA/cm² above the band gap of 2.28 eV, of which a film 500 nm thick on a mirror, with no reflection at its front, absorbs 3.5 by direct transitions. With only the radiative loss of a perfect absorber with that gap, a film's efficiency would be 6.2%. With so indirect a gap a real film also absorbs with a phonon's help, as silicon does, and could be far more efficient. That is as uncertain as the absorption near the edge.", "The shift exceeds the gap that it corrects, so the strength of the absorption near the edge is uncertain. Where that absorption is strong, the index is uncertain too, even at long wavelengths. In a magnet one shift for all transitions is crude, and those within an ion's own shell, which colour many such crystals, are missing. If p, d or f levels of Te form a band edge, spin–orbit coupling mixes them, which can brighten a weak or forbidden transition, though not one that parity forbids.", "The remaining notes are on the crystal's structure and ground state.", "The crystal's relaxation began in space group P4_2nm with 18 atoms in the primitive cell, and didn't keep that symmetry.", "The magnetic order is undecided, since the lowest states are too close to rank with confidence.", "The gap depends on the order: in r²SCAN+U and on the same k-points, another state, with a net moment of 4.0 μB per formula unit, has a gap that is 0.05 eV narrower."]}, "run_times": {"this_property": ["HSE06 single point with band energies (18 atoms, 36 k-points, bands at 10 k-points, spin-polarised): 3.6 min on 16 vCPUs (Intel Xeon).", "r²SCAN+U single point with independent-particle optics, 2 runs (18 atoms, 180 k-points, spin-polarised): 95 s (1 k-point for the optics, 33 empty bands) and 21 min (59 empty bands) on 16 vCPUs (AMD EPYC).", "Together these used 7.0 vCPU-hours."]}}